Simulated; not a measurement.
{"formula": "Pr2Ni3Ge5", "space_group": "Ibam", "property": "electric field gradients and quadrupole couplings", "method": {"name": "r²SCAN", "program": "our DFT code", "known_error": "In our tests on 74 crystals, 83 quadrupole couplings of various elements lay typically 10% from the measured ones, and within 25% four times in five, though small ones can be far off."}, "notes": ["The gradients are for atoms at rest. Vzz is the tensor's principal value of largest size. A coupling is the size of eQVzz/h, for the isotope's tabulated quadrupole moment Q (Stone, IAEA, INDC(NDS)-0833, 2021). A site's number counts its element's sites in the structure's order.", "In our tests on five metals of lanthanides with 4f in the core, each relaxed in both codes, our DFT code's and VASP's gradients at atoms other than the lanthanide and Pt differed by up to a quarter, and small ones and their asymmetries by more.", "Any hyperfine field from the 4f moments of Pr is left out.", "The remaining notes are on the crystal's structure and ground state.", "Pr is calculated as trivalent, with its 4f electrons held in the core, so their moment and levels are left out. Its PAW file is pslibrary's, regenerated with an added f projector that was set by agreement with VASP."], "caution": "Some of these results are doubtful; see the notes after them.", "structure": {"cell": {"a": 9.787, "b": 11.806, "c": 5.979}, "sites": [["Pr", "8j", 0.2388, 0.3684, 0], ["Ni", "4a", 0, 0, 0.25], ["Ni", "8j", 0.1092, 0.6334, 0], ["Ge", "4b", 0.5, 0, 0.25], ["Ge", "8g", 0, 0.2379, 0.25], ["Ge", "8j", 0.1513, 0.1032, 0]], "relaxed_in": "r²SCAN", "starting_structure": "a calculated one from the Materials Project"}, "values": {"sites": {"Pr": {"Vzz_1e21_V_per_m2": null}, "Ni1": {"Vzz_1e21_V_per_m2": -0.96, "asymmetry": 0.38, "isotope": "61Ni", "quadrupole_coupling_size_MHz": 3.75, "highest_NQR_line_MHz": 1.92}, "Ni2": {"Vzz_1e21_V_per_m2": -1.5, "asymmetry": 0.27, "isotope": "61Ni", "quadrupole_coupling_size_MHz": 5.86, "highest_NQR_line_MHz": 2.96}, "Ge1": {"Vzz_1e21_V_per_m2": -5.77, "asymmetry": 0.57, "Vzz_axis": "along a", "isotope": "73Ge", "quadrupole_coupling_size_MHz": 27.3, "highest_NQR_line_MHz": 4.43}, "Ge2": {"Vzz_1e21_V_per_m2": -10.9, "asymmetry": 0.26, "Vzz_axis": "at 50° to its shortest bond (to Ni)", "isotope": "73Ge", "quadrupole_coupling_size_MHz": 51.8, "highest_NQR_line_MHz": 8.58}, "Ge3": {"Vzz_1e21_V_per_m2": -9.95, "asymmetry": 0.2, "Vzz_axis": "at 31° to its shortest bond (to Ni)", "isotope": "73Ge", "quadrupole_coupling_size_MHz": 47.2, "highest_NQR_line_MHz": 7.84}}}, "ground_state": {"method": "r²SCAN", "program": "our DFT code", "energy_above_hull_meV_per_atom": 12, "magnetic_order_without_4f_moments": "none"}, "notes_on_the_results": {"notes": ["In 10²¹ V/m², Vzz comes out as −2.14 (asymmetry 0.49) at Pr. That isn't given as a value, since the 4f electrons are frozen as a round shell, which leaves out their own gradient.", "By Löwdin's projections, Ge1's p orbital along the axis of Vzz holds 1.08 electrons, and the two across it 0.95 each on average; Ge2's p orbital along the axis of Vzz holds 1.09 electrons, and the two across it 0.89 each on average; Ge3's p orbital along the axis of Vzz holds 1.14 electrons, and the two across it 0.92 each on average. These counts move charge from anions to cations, so they compare only between sites with like neighbours, and to about 0.03 electron. In our tests such counts followed large changes of a gradient, but not always those of about 10%.", "The gradient at Ni1 and Ni2 is less sure than the known error says. In our repeats of gradients over 0.3 × 10²¹ V/m² that passed our other checks, our DFT code's and VASP's sizes differed by over a quarter at 17 of 48 sites of Ni and 12 of 44 of Ir, against 4% of all others.", "At Ni1 and Ni2, a coarser mesh of k-points may change the gradient by up to a quarter, or by 0.04 × 10²¹ V/m² where it is small."]}, "run_times": {"this_property": ["Our DFT code, r²SCAN single point with electric field gradients, 2 runs (20 atoms): 31 s (288 k-points) and 37 s (576 k-points) on 16 vCPUs (AMD EPYC).", "Our DFT code, r²SCAN single point (20 atoms, 288 k-points): 30 s on 16 vCPUs (AMD EPYC).", "Together these used 26 vCPU-minutes."]}}